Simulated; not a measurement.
{"formula": "Rb2Mg2BiAs", "space_group": "P4mm", "property": "orbital make-up of the electronic states", "method": {"name": "r²SCAN+rVV10, with Löwdin's projections of the states", "program": "our DFT code", "known_error": "In our tests on 61 crystals, our DFT code and VASP agreed within 0.05 eV on a centre and 1 point on a share nine times in ten, but another choice of orbitals often changes a share by 10 to 60% of itself, and typically moves a centre by 0.1 eV, or by 0.3 for an early metal's d and 0.7 for a metal's p."}, "notes": ["Our DFT code projects the states on free atoms' orbitals, made orthogonal by Löwdin's method, and our own script averages over energy, so counts and shares are approximate.", "A shell's centre is the mean energy of the middle 80% of its filled states, over all its element's atoms, and its marks are the means around their 10% and 90% points. Its count includes its share of the bonds, so a formally empty shell has one too.", "Energies are from the valence-band top, and states are counted down to −17 eV. A shell may have gaps between its marks, so its centre is a mean and needn't be a level. Weight in a distant band can pull a mark far out, and the centre too.", "The shares of the highest filled and the lowest empty state are means over any states that are degenerate with them. Those within 0.3 eV can differ, since a flatter band nearby can outweigh that state.", "These states are calculated without spin–orbit coupling, which would split Bi 6p and Rb 4p, and could mix or swap the make-up of the band edges.", "The remaining notes are on the crystal's structure and ground state.", "The ground state's two gaps alone don't show whether spin–orbit coupling has inverted the bands.", "Without spin–orbit coupling, the gap in r²SCAN+rVV10 of a compound of Pb, Bi or Po can be far wider than the real one, as it is in PbTe and Bi₂Te₃.", "With spin–orbit coupling a gap in r²SCAN+rVV10 is usually too narrow, unless the bands are inverted, so it needn't be nearer the real one than the gap without."], "caution": "Some of these results are doubtful; see the notes after them.", "structure": {"cell": {"a": 4.758, "c": 8.366}, "sites": [["Rb", "1a", 0, 0, 0], ["Rb", "1b", 0.5, 0.5, 0.2849], ["Mg", "2c", 0.5, 0, 0.6624], ["Bi", "1a", 0, 0, 0.4561], ["As", "1b", 0.5, 0.5, 0.8328]], "relaxed_in": "r²SCAN+rVV10", "starting_structure": "a calculated one from the Open Quantum Materials Database"}, "values": {"filled_shells": {"Rb 4p": {"electrons_per_atom": 6.0, "centre_eV": -12.15, "lower_mark_eV": -12.4, "upper_mark_eV": -12.0}, "Bi 6s": {"electrons_per_atom": 1.8, "centre_eV": -9.99, "lower_mark_eV": -10.6, "upper_mark_eV": -8.5}, "Bi 6p": {"electrons_per_atom": 4.9, "centre_eV": -1.43, "lower_mark_eV": -3.2, "upper_mark_eV": -0.4}, "As 4s": {"electrons_per_atom": 1.8, "centre_eV": -9.77, "lower_mark_eV": -10.1, "upper_mark_eV": -8.2}, "As 4p": {"electrons_per_atom": 4.9, "centre_eV": -1.7, "lower_mark_eV": -3.2, "upper_mark_eV": -0.6}}, "shares_within_0.3_eV_of_the_valence_band_top_percent": {"Bi 6p": 69, "As 4p": 25, "the rest": 6}, "shares_within_0.3_eV_of_the_conduction_band_bottom_percent": {"As 4s": 15, "Bi 6s": 10, "Bi 6p": 6, "As 4p": 4, "the rest": 65}, "shares_of_the_highest_filled_state_percent": {"Bi 6p": 70, "As 4p": 27, "the rest": 4}, "shares_of_the_lowest_empty_state_percent": {"As 4s": 17, "Bi 6s": 12, "Bi 6p": 2, "the rest": 69}}, "ground_state": {"method": "r²SCAN+rVV10", "program": "our DFT code", "energy_above_hull_meV_per_atom": 25, "magnetic_order": "none"}, "notes_on_the_results": {"notes": ["The highest energy at which Rb 4p holds most of the states is −11.91 eV, and the next band begins 1.35 eV above that.", "At the conduction-band bottom the band is so light that few k-points lie near it, so the shares within 0.3 eV of it may be off by 10 points.", "The rest of the states lies in shells that aren't named, such as most elements' outer s, or in no orbital, as between the atoms. At the conduction-band bottom it is so large that the named shells are a poor description. Most metals' empty p shells aren't projected on, so their neighbours' counts and shares take in part of that weight."]}, "run_times": {"this_property": ["Our DFT code, r²SCAN+rVV10 single point with density of states (6 atoms, 108 k-points, 1,008-point k-mesh for the density of states): 16 s on 16 vCPUs (Intel Xeon)."]}}